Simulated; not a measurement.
{"formula": "Ca3GaSn3", "space_group": "C2/m", "property": "Bader charges", "method": {"name": "r²SCAN, with Bader's analysis of the density", "program": "our DFT code", "known_error": "In our tests on over 100 crystals, our DFT code's and VASP's mean charges of an element differed by 0.01 e in the median, and by about 0.3 e at most, in perchlorates, where our DFT code's match a calculation with all the electrons."}, "notes": ["Sites are numbered by element in the order of the structure's list, and are given only where an element's atoms differ by 0.05 e or more.", "A Bader charge is not an oxidation state: in a salt it's usually smaller, and in an alloy it also counts how the atoms share the space.", "Our own script averages the atoms' charges, and gives any maximum of the density on a bond between two like atoms of a non-metal or metalloid to those atoms.", "Electrons between the atoms, as in an electride, count as an atom's unless the density has a maximum there.", "The values leave out spin–orbit coupling."], "values": {"mean_charges_e": {"Ca": 1.35, "Ga": -0.5, "Sn": -1.19}, "charges_of_unlike_sites_e": {"Sn1": -0.81, "Sn2": -1.36, "Sn3": -1.39}, "mean_basin_volumes_Å3": {"Ca": 15.9, "Ga": 25.7, "Sn": 40.7}}, "structure": {"cell": {"a": 11.537, "b": 4.74, "c": 15.023, "beta": 107.88}, "sites": [["Ca", "4i", 0.0157, 0, 0.3804], ["Ca", "4i", 0.1034, 0, 0.9229], ["Ca", "4i", 0.2245, 0, 0.2292], ["Ga", "4i", 0.2867, 0, 0.6125], ["Sn", "4i", 0.3515, 0, 0.4491], ["Sn", "4i", 0.3855, 0, 0.9234], ["Sn", "4i", 0.4926, 0, 0.7697]], "relaxed_in": "r²SCAN", "starting_structure": "a calculated one from the Alexandria database"}, "ground_state": {"method": "r²SCAN", "program": "our DFT code", "energy_above_hull_meV_per_atom": 46, "magnetic_order": "none"}, "run_times": {"this_property": ["Our DFT code, r²SCAN single point with Bader charges (14 atoms, 288 k-points): 23 s on 16 vCPUs (AMD EPYC)."]}}